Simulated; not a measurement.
{"formula": "CaIn2O4", "space_group": "Fd-3m", "property": "point defect", "of": {"defect": "O vacancy"}, "method": {"name": "DD-RSH-CAM supercell at one k-point, with the atoms held where r²SCAN left them after a search in PBEsol, and corrected for its size", "program": "VASP 6.6.1, with our DFT code for the band gap and the permittivities, and pydefect 0.10.1 for the correction", "known_error": "Seven anion vacancies' levels were 0.2 eV from measured ones on average."}, "notes": ["Charges from +2 to 0 were calculated, in a supercell of 84 atoms whose images lie 11.4 Å apart. There, at one mean-value k-point, away from Γ, VASP relaxed six defect structures with PBEsol, and then, with r²SCAN, the best at each charge that the defect held. A relaxation stops, often at its first step in the second functional, once it is predicted to gain under 4 meV more in the first or 8 meV in the second, and that gain is counted. One that runs out of steps may have up to 50 meV left. The size correction (after Kumagai and Oba) uses a static permittivity of 9.3.", "In our tests on nine oxides of Zn, Cd or main-group metals, DD-RSH-CAM's gap was always wider than the measured one, by 0.7 eV on average. So this gap may be too wide, and levels may lie nearer one edge or both than is given.", "The remaining notes are on the crystal's structure and ground state.", "The gap in r²SCAN is typically 20 to 30% too narrow, by our tests."], "caution": "Some of these results are doubtful; see the notes after them.", "values": {"host_band_gap_eV": 4.94, "stable_charges": [2, 1, 0], "further_charges_may_be_stable": true, "transition_levels": [{"charges": "+2/+1", "above_valence_band_eV": 3.2, "below_conduction_band_eV": 1.74}, {"charges": "+1/0", "above_valence_band_eV": 3.76, "below_conduction_band_eV": 1.19}]}, "structure": {"origin_choice": 2, "cell": {"a": 9.28}, "sites": [["Ca", "8a", 0.125, 0.125, 0.125], ["In", "16d", 0.5, 0.5, 0.5], ["O", "32e", 0.264, 0.264, 0.264]], "relaxed_in": "r²SCAN", "starting_structure": "a calculated one from the Materials Project"}, "ground_state": {"method": "r²SCAN", "program": "our DFT code", "energy_above_hull_meV_per_atom": 16, "magnetic_order": "none"}, "notes_on_the_results": {"notes": ["VASP then ran DD-RSH-CAM on three of the defect's structures and on the perfect cell, with the atoms held. Those are the states that were stable in r²SCAN or might become so, and the hybrid hasn't tested any other charge. The valence-band top is the perfect cell's highest level, moved by r²SCAN's step from its k-point to the true top, and the gap of 4.9 eV is DD-RSH-CAM's by our DFT code. DD-RSH-CAM's share of exact exchange falls from 100% at short range to 27% at long range, which is the inverse of the crystal's electronic permittivity, and is half way between at 0.3 Å.", "As the Fermi level rises through the gap, the defect's charge goes from +2 to +1, then 0. (+2/+1) lies 3.20 eV above the valence-band top and 1.74 eV below the conduction-band bottom. (+1/0) lies 3.76 eV above the valence-band top and 1.19 eV below the conduction-band bottom. No negative state was found to be stable in the gap.", "Counting from the valence-band top, the study from r²SCAN's energies, in HSE06's gap of 3.6 eV, has (+2/+1) at 2.10 eV; (+1/0) at 2.65 eV. That puts (+2/+1) 1.46 eV and (+1/0) 0.91 eV below HSE06's conduction-band bottom.", "At a charge of +2, its 3 nearest In (at first 2.20 Å away) move about 0.2 Å outwards, and its nearest Ca (at first 2.23 Å away) moves about 0.15 Å outwards. At a charge of +1, with one unpaired electron and 59% of the atoms' spin on three O and three In, its 3 nearest In (at first 2.20 Å away) move about 0.1 Å outwards, and its nearest Ca (at first 2.23 Å away) moves by under 0.05 Å on average. At a charge of 0, its 3 nearest In (at first 2.20 Å away) move about 0.05 Å inwards, and its nearest Ca (at first 2.23 Å away) moves about 0.05 Å inwards.", "No run was made at a negative charge, since the search stops where PBEsol shows no level of the defect's own for more electrons, so such a state isn't ruled out.", "The remaining notes are on the crystal's structure and ground state.", "The crystal lies 16 meV per atom above another structure of this formula, one built by analogy with a form of SrIn₂O₄, in space group Pnma."]}, "run_times": {"this_property": ["Our DFT code, r²SCAN DFPT permittivity and Born charges with their ground state (14 atoms, 4×4×4 k-mesh, further k-points of its own for the field's response): 9 s on 16 vCPUs (AMD EPYC).", "Our DFT code, RPA@r²SCAN dielectric matrix at one q-point with its ground state (14 atoms, 4 k-points, 833 empty bands, 150 eV screening cutoff): 10 s on 16 vCPUs (AMD EPYC).", "Our DFT code, DD-RSH-CAM single point (14 atoms, 4×4×4 k-mesh): 13 s on 16 vCPUs (AMD EPYC).", "Our DFT code, DD-RSH-CAM's screened stand-in single point with band energies (14 atoms, 4×4×4 k-mesh, bands at 1 k-point): 18 s on 16 vCPUs (AMD EPYC).", "Our DFT code, r²SCAN single point (14 atoms, 4×4×4 k-mesh): 6 s on 4 vCPUs (Intel Xeon).", "Our DFT code, HSE06 single point with band energies (14 atoms, 4×4×4 k-mesh, bands at 1 k-point): 21 s on 16 vCPUs (Intel Xeon).", "Our DFT code, r²SCAN single point with band energies (14 atoms, 5×5×5 k-mesh, bands at 4 k-points): 4 s on 4 vCPUs (Intel Xeon 6975P-C).", "Our DFT code, r²SCAN DFPT Γ-point phonons, permittivity and Born charges with their ground state (14 atoms, 4×4×4 k-mesh, further k-points of its own for the field's response): 55 s on 4 vCPUs (Intel Xeon 6975P-C).", "pydefect, finite-size charge corrections, 8 runs: 3 s each on 4 vCPUs (AMD EPYC), summing to 24 s.", "Its runs, timed or not, include those on the perfect crystal, and the semilocal search for the defect's structures."]}}